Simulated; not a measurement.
{"formula": "Y2IrGa8", "space_group": "P4/mmm", "property": "Mössbauer parameters", "of": {"nucleus": "193Ir"}, "method": {"name": "r²SCAN", "program": "dft", "known_error": "These runs use's own PAW data, which differ from the ground state's."}, "notes": ["Spin–orbit coupling is left out, which can move the gradients at and beside Ir. In our tests it moved some heavy elements' by next to nothing, and Bi's in Bi₂Se₃ by over half."], "structure": {"cell": {"a": 4.289, "c": 11.06}, "sites": [["Y", "2g", 0, 0, 0.3083], ["Ir", "1a", 0, 0, 0], ["Ga", "2e", 0, 0.5, 0.5], ["Ga", "2h", 0.5, 0.5, 0.3032], ["Ga", "4i", 0, 0.5, 0.1221]], "relaxed_in": "r²SCAN", "starting_structure": "a calculated one from the Open Quantum Materials Database"}, "values": {"sites": {"Ir": {"isomer_shift_mm_per_s": 0.03, "quadrupole_splitting_mm_per_s": 0.29, "Vzz_1e21_V_per_m2": 1.9, "asymmetry": 0, "Vzz_axis": "along c"}}}, "ground_state": {"method": "r²SCAN", "program": "dft", "energy_above_hull_meV_per_atom": 34, "magnetic_order": "none"}, "notes_on_the_results": {"notes": ["The parameters are for atoms at rest. Velocities are for the γ ray of 73 keV. The splitting has the sign of eQVzz, for the ground level's tabulated quadrupole moment Q of +751 mb (Stone, IAEA, INDC(NDS)-0833, 2021).", "At Ir, a coarser mesh of k-points changes the quadrupole splitting by 0.05 mm/s.", "By Löwdin's projections in the DFT code, Ir's d orbitals hold 8.11 electrons, and dxy + dx²−y² − (dxz + dyz)/2 − dz² is −0.01, with z along the axis of Vzz. These counts move charge from anions to cations, so they compare only between sites with like neighbours, and to about 0.03 electron. A positive imbalance makes Vzz more positive, but uneven p orbitals, which aren't counted, often outweigh it.", "The isomer shift is against Ir metal, from the density at the nucleus by a straight line that is fitted to the measured shifts of 7 sites. So few sites make the known error itself unsure, and five of them are complex ions, which we calculated in salts of our own choice."]}, "run_times": {"this_property": ["r²SCAN single point with electric field gradients (11 atoms, 968 k-points): 72 s on 4 vCPUs (Intel Xeon).", "r²SCAN single point with electric field gradients on a coarser k-mesh as a check (11 atoms, 432 k-points): 20 s on 4 vCPUs (Intel Xeon).", "r²SCAN single point (11 atoms, 432 k-points): 25 s on 4 vCPUs (AMD EPYC).", "Together these used 7.8 vCPU-minutes."]}}